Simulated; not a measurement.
{"formula": "RaLaCoIrO6", "space_group": "P1", "property": "magnetic ground state among collinear orders", "method": {"name": "r²SCAN+U (U = 2.3 eV on Co)", "program": "dft", "known_error": "On oxides and halides with a U in our tests, it told rightly whether a magnet has a net moment or is an antiferromagnet in 158 of 184, missed measured ordered moments by 0.3 μB on average, and gave an order to 10 of 11 that really have none."}, "notes": ["The moments are spins alone, and a site's is that within a sphere whose radius is about 0.4 of its atom's shortest bond. That holds only a third to three quarters of a 4d or 5d ion's spin.", "A label such as O1 counts that element's sites, in the structure's order.", "The values with spin–orbit coupling rest on a further run, with no atom moved and the spins started along c. All the others leave it out.", "Nearly all the compounds of Ra from which the hull is built are copies of like elements' compounds, so a missing competing phase is likelier than usual.", "The ground state's two gaps alone don't show whether spin–orbit coupling has inverted the bands.", "The magnetic orders were compared without spin–orbit coupling, which is strong on Ir, and can change which is lowest."], "caution": "Some of these results are doubtful; see the notes after them.", "values": {"magnetic_order": "antiferromagnetic", "kind_of_order_is_decided_in_this_method": true, "net_moment_μB_per_formula_unit": 0.0, "site_moments_μB": {"Co": [2.59, -2.59], "Ir": [0.77, -0.77], "O1": [0.16, -0.16], "O2": [0.04, -0.04], "O3": [0.05, -0.05], "O4": [0.15, -0.15], "O5": [0.13, -0.13], "O6": [0.14, -0.14]}, "with_spin_orbit": {"sizes_of_spin_moments_μB": {"Co": 2.59, "Ir": 0.69, "O": {"from": 0.03, "to": 0.15}}}, "without_it_on_the_same_k_points": {"sizes_of_spin_moments_μB": {"Co": 2.59, "Ir": 0.77, "O": {"from": 0.04, "to": 0.16}}}, "list_of_orders": [{"order": "the ground state's order (spins opposed in 2/3 of the Co–Ir pairs at 4.01 Å, 1/3 at 4.06 Å, all of the Co–Co pairs at 5.67 Å, 1/4 at 5.70 Å and all at 5.74 Å)", "energy_meV_per_magnetic_atom": -16.0}, {"order": "spins opposed in 2/3 of the Co–Ir pairs at 4.01 Å, 1/3 at 4.06 Å, all of the Co–Co pairs at 5.67 Å, half at 5.70 Å and none at 5.74 Å", "energy_meV_per_magnetic_atom": -15.5}, {"order": "spins opposed in 2/3 of the Co–Ir pairs at 4.01 Å, 1/3 at 4.06 Å, none of the Co–Co pairs at 5.67 Å, 3/4 at 5.70 Å and none at 5.74 Å", "energy_meV_per_magnetic_atom": -6.6}, {"order": "parallel spins", "energy_meV_per_magnetic_atom": 0}, {"order": "Co opposed to Ir (spins opposed in all of the Co–Ir pairs at 4.01 Å, all at 4.06 Å, none of the Co–Co pairs at 5.67 Å, none at 5.70 Å and none at 5.74 Å)", "energy_meV_per_magnetic_atom": 16.9}]}, "structure": {"cell": {"a": 5.695, "b": 5.677, "c": 5.695, "alpha": 90.46, "beta": 119.45, "gamma": 119.74}, "sites": [["Ra", "1a", 0, 0, 0], ["La", "1a", 0.9969, 0.5044, 0.4929], ["Co", "1a", 0.499, 0.2497, 0.7515], ["Ir", "1a", 0.4983, 0.7447, 0.2531], ["O", "1a", 0.0165, 0.5149, 0.0473], ["O", "1a", 0.4248, 0.5125, 0.9218], ["O", "1a", 0.5432, 0.4806, 0.4762], ["O", "1a", 0.4935, 0.9525, 0.5287], ["O", "1a", 0.5296, 0.0412, 0.0629], ["O", "1a", 0.9777, 0.9495, 0.4747]], "relaxed_in": "r²SCAN+U (U = 2.3 eV on Co)", "starting_structure": "a guess, made by putting other elements into another crystal's structure, with its cell estimated from like compounds, by learned potentials and a fit to DFT's volumes"}, "ground_state": {"method": "r²SCAN+U", "program": "dft", "energy_above_hull_meV_per_atom": 59}, "notes_on_the_results": {"notes": ["By their coarse meshes of k-points, the list's energies can be several meV off.", "Spins are opposed in all of the Co–Ir pairs at 3.99 Å and in half at 4.01 Å. The spins form (1 −1 0) layers 2.3 Å apart, two up and two down. The pairs that O bridges at over 140° are Co–O–Ir at 3.99 Å (152°), all opposed; Co–O–Ir at 4.01 Å (158 to 164°), half opposed; and Co–O–Ir at 4.06 Å (162 to 168°), 1/3 opposed.", "This is the lowest state found from 17 collinear starts. The list's distances and energies, per Co or Ir atom, are from rougher runs with fewer k-points, on the structure relaxed from parallel spins. With the two compared states relaxed and with the full k-points, this state lies 13.4 meV per Co or Ir atom below parallel spins. The list leaves out further states, from −1.8 up.", "The electrons with a U may settle in several states, and this is the lowest that a search found in this cell. A run that starts from free atoms' orbitals, with high parallel spins, ends instead in a metal. Before DFT's relaxation, which may have begun from a structure that a learned potential had relaxed, that lies 2 meV per atom above the lowest state that a search of the orbitals finds.", "The crystal has moments on Ir, which has no U, and in our tests on such compounds so narrow a gap in r²SCAN+U was typically a seventh of HSE06's."]}}